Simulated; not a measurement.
{"formula": "CoTi3Se6", "space_group": "R-3", "property": "magnetic ground state among collinear orders", "method": {"name": "r²SCAN", "program": "dft", "known_error": "On metals of V to Ni other than oxides and halides in our tests, it told rightly whether a magnet has a net moment or is an antiferromagnet in 82 of 96, made strong magnets' net moments 14% too large on average, and gave moments to 13 of 22 that have no magnetic order. Its competing phases and elements may have used any of our builds. Put on one zero, their energies agreed within 0.13 meV per atom in nine of ten, but about one magnetic run in fifty ended in another state."}, "notes": ["The moments are spins alone, and a site's is that within a sphere whose radius is about 0.4 of its atom's shortest bond.", "A label such as Ti2 counts that element's sites, in the structure's order.", "Plain r²SCAN's moments in the antiferromagnetic metals that we tested were about right where the measured ones are large, but 1 to 2 μB too high where those are about 2 μB or less. Plain r²SCAN also gives moments, small or large, to many metals that have no magnetic order.", "Without a U, r²SCAN can turn an insulating sulfide or selenide with moments into a metal, as r²SCAN did GaV₄S₈ in our tests, though most such metals had no gap in HSE06 either.", "r²SCAN puts the magnetic metals Cr, Fe and Co too low in energy beside many of their compounds, so this crystal's energy above the hull may be too high."], "caution": "Some of these results are doubtful; see the notes after them.", "values": {"magnetic_order": "antiferromagnetic", "kind_of_order_is_decided_in_this_method": true, "net_moment_μB_per_formula_unit": 0.0, "site_moments_μB": {"Co": [1.86, -1.86], "Ti2": [0.1, -0.1]}, "list_of_orders": [{"order": "the ground state's order (spins opposed in 2/3 of the Co–Co pairs at 6.20 Å and 1/3 at 6.97 Å)", "energy_meV_per_magnetic_atom": -4.8}, {"order": "parallel spins", "energy_meV_per_magnetic_atom": 0}, {"order": "spins opposed in 2/3 of the Co–Co pairs at 6.20 Å and 2/3 at 6.97 Å", "energy_meV_per_magnetic_atom": 4.5}, {"order": "spins opposed in none of the Co–Co pairs at 6.20 Å and all at 6.97 Å", "energy_meV_per_magnetic_atom": 12.9}]}, "structure": {"cell": {"a": 6.197, "c": 17.945}, "sites": [["Co", "3a", 0, 0, 0], ["Ti", "3b", 0, 0, 0.5], ["Ti", "6c", 0, 0, 0.1657], ["Se", "18f", 0.0016, 0.333, 0.4149]], "relaxed_in": "r²SCAN", "starting_structure": "a calculated one from the Open Quantum Materials Database"}, "ground_state": {"method": "r²SCAN", "program": "dft", "energy_above_hull_meV_per_atom": 6}, "notes_on_the_results": {"notes": ["By their coarse meshes of k-points, the list's energies can be several meV off.", "Spins are opposed in 2/3 of the Co–Co pairs at 6.20 Å and in 1/3 at 6.97 Å. The spins form alternating (101) layers, 5.1 Å apart. With its spins parallel, the net moment is 1.35 μB per formula unit, which counts the spin outside the spheres too.", "This is the lowest state found from seven collinear starts. The list's distances and energies, per Co, are from rougher runs with fewer k-points, on the structure relaxed from parallel spins. With the full k-points, and relaxed only where that promised a gain, this state lies 8.4 meV per Co below parallel spins. Relaxing this order promised next to no gain, so its structure is the one to which the parallel start relaxed. The list leaves out the state without moments, which lies at +733."]}}